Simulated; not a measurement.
{"formula": "La2CuIn3", "space_group": "Pmm2", "property": "magnetic ground state among collinear orders", "method": {"name": "r²SCAN", "program": "dft", "known_error": "On metals with no moment on V to Ni or in an f shell in our tests, it told rightly whether a magnet has a net moment or is an antiferromagnet in 4 of 7, gave moments to 7 of 18 that have no magnetic order, and made weak magnets' moments several times too large. Its competing phases and elements may have used any of our builds. Put on one zero, their energies agreed within 0.13 meV per atom in nine of ten, but about one magnetic run in fifty ended in another state."}, "notes": ["The moments are spins alone, and a site's is that within a sphere whose radius is about 0.4 of its atom's shortest bond.", "A label such as La1 counts that element's sites, in the structure's order."], "caution": "Some of these results are doubtful; see the notes after them.", "values": {"magnetic_order": "ferromagnetic", "kind_of_order_is_decided_in_this_method": false, "net_moment_μB_per_formula_unit": 0.36, "magnetisation_T": 0.026, "site_moments_μB": {"La1": 0.06, "La2": 0.08}, "spin_polarisation_at_fermi_level_percent": -3, "list_of_orders": [{"order": "parallel spins", "energy_meV_per_magnetic_atom": 0}, {"order": "no moments", "energy_meV_per_magnetic_atom": 3.2}]}, "structure": {"cell": {"a": 3.978, "b": 4.818, "c": 8.38}, "sites": [["La", "1a", 0, 0, 0], ["La", "1b", 0, 0.5, 0.4822], ["Cu", "1c", 0.5, 0, 0.3168], ["In", "1c", 0.5, 0, 0.6373], ["In", "1d", 0.5, 0.5, 0.1704], ["In", "1d", 0.5, 0.5, 0.8244]], "relaxed_in": "r²SCAN", "starting_structure": "a calculated one from the Alexandria database"}, "ground_state": {"method": "r²SCAN", "program": "dft", "energy_above_hull_meV_per_atom": 28}, "notes_on_the_results": {"notes": ["By their coarse meshes of k-points, the list's energies can be several meV off.", "The polarisation is averaged over about 0.1 eV, and is negative since it favours the minority spin.", "The magnetic order is undecided, since the lowest states are too close to rank with confidence. One of them has no moments, and the values are for another. DFT often gives a metal weak moments that the real one lacks, so this one's may not be real.", "This is the lowest state found from seven collinear starts. The list's distances and energies, per La, are from rougher runs with fewer k-points, on the structure relaxed from parallel spins. With the two compared states relaxed and with the full k-points, the best other state lies 3.0 meV per La higher."]}}